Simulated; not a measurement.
{"formula": "CaB2O4", "space_group": "Pccn", "property": "surface energy and band edges", "of": {"face": "(0 1 0)", "termination": "O, with Ca at 0.59 Å beneath it as cut"}, "method": {"name": "r²SCAN on a slab, with HSE06 for the band edges that are marked so", "program": "dft", "known_error": "In our tests on ten faces, ionisation energies were on average 0.4 eV off in HSE06 and 0.8 in r²SCAN, and up to 1.1 and 1.7 too low (MgO), and seven faces' affinities 0.3 and 0.4 eV off on average, and up to 0.9 and 1.2; the surface energy is untested."}, "notes": ["The band edges are the crystal's own, and leave out the face's states in the gap.", "The cut breaks 9.6 Ca–O (2.36 Å) bonds per nm², for the two new faces together.", "The slab is bare and stoichiometric. A learned potential (PET-OMat) chose its cut and starting positions, from which r²SCAN relaxed it, with its middle held. A reconstruction may have been missed.", "The remaining notes are on the crystal's structure and ground state.", "The gap in r²SCAN is typically 20 to 30% too narrow, by our tests."], "caution": "Some of these results are doubtful; see the notes after them.", "values": {"surface_energy_J_per_m2": 0.45, "ionisation_energy_eV": 6.77, "electron_affinity_eV": 0.08, "ionisation_energy_hse06_eV": 7.61, "electron_affinity_hse06_eV": -0.29, "filled_surface_states_above_valence_top_eV": 0.13, "tensile_surface_stress_averaged_over_directions_N_per_m": 0.7, "outer_atoms_move_out_from_slab_middle_A": {"O": -0.04}}, "structure": {"cell": {"a": 8.361, "b": 13.825, "c": 5.008}, "sites": [["Ca", "8e", 0.1159, 0.1435, 0.1219], ["B", "8e", 0.0363, 0.6374, 0.8739], ["B", "8e", 0.2456, 0.5501, 0.1281], ["O", "8e", 0.1006, 0.6093, 0.1126], ["O", "8e", 0.1054, 0.1861, 0.6297], ["O", "8e", 0.1109, 0.6133, 0.6403], ["O", "8e", 0.2416, 0.0091, 0.8779]], "relaxed_in": "r²SCAN", "starting_structure": "a measured one from the Crystallography Open Database", "slab": {"atoms": 112, "thickness_A": 27.6, "surface_cell": {"a": 5.01, "b": 8.36, "gamma": 90.0}}}, "ground_state": {"method": "r²SCAN", "program": "dft", "energy_above_hull_meV_per_atom": 0, "magnetic_order": "none"}, "notes_on_the_results": {"notes": ["The slab's lowest empty level lies 0.6 eV below the crystal's conduction band. It isn't counted as a state of the face, since it is bound by under 0.7 eV, if at all, and so probably spreads into the vacuum.", "The gap is wider than any in our tests, so the band edges may be off by more than in those."]}, "run_times": {"this_property": ["The learned potential PET-OMat, first guess at the structure, which DFT may not use (56 atoms): 14 s on 4 vCPUs (AMD EPYC).", "The learned potential PET-OMat, screening and relaxations of candidate slabs, 4 runs: from 4.2 min (at most 128 atoms, 1 face) to 22 min (at most 200 atoms, 8 faces) on 16 vCPUs, summing to 40 min.", "r²SCAN relaxation in a fixed cell, 6 runs (cell with vacuum): from 23 s (56 atoms, 8 k-points, 5 steps) to 91 s (168 atoms, 8 k-points, 6 steps) on 16 vCPUs (AMD EPYC), summing to 5.2 min.", "r²SCAN single point, 11 runs: from 10 s (56 atoms, 24 k-points) to 82 s (168 atoms, 8 k-points, cell with vacuum) on 16 vCPUs (AMD EPYC), summing to 5.9 min.", "r²SCAN single point (56 atoms, 6 k-points, cell with vacuum): 36 s on 4 vCPUs (AMD EPYC).", "r²SCAN single point with band energies, 3 runs (cell with vacuum): from 2.1 min (112 atoms, 12 k-points, bands at 22 k-points) to 3.3 min (168 atoms, 8 k-points, bands at 18 k-points) on 16 vCPUs (AMD EPYC), summing to 8.1 min.", "r²SCAN single point with band energies (56 atoms, 18 k-points, bands at 1 k-point): 25 s on 4 vCPUs (AMD EPYC).", "HSE06 single point with band energies (56 atoms, 18 k-points, bands at 1 k-point): 36 s on 32 vCPUs (AMD EPYC).", "HSE06 single point, 3 runs (cell with vacuum): from 65 s (56 atoms, 6 k-points) to 1.8 min (112 atoms, 3 k-points) on 16 vCPUs (AMD EPYC), summing to 4.2 min.", "Together these used 17 vCPU-hours.", "These runs were for 3 cuts of its faces together."]}}